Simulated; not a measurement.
{"material": "amorphous Al₃₅Hf₂₄Si₂₄Zr₁₇ oxynitride with 9% N", "family": "amorphous high-κ oxides", "design": {"base": "Al", "second": "Hf", "second_percent": 24, "third": "Zr", "third_percent": 17, "fourth": "Si", "fourth_percent": 24, "nitrogen": 9}, "nominal_atomic_percent": {"Al": 12.74, "Hf": 8.74, "N": 5.72, "O": 57.87, "Si": 8.74, "Zr": 6.19}, "method": "One cell of this glass, which learned potentials quenched from the melt and DFT then relaxed. One cell's values scatter about the glass's. Springs kept the hot anions from pairing. So fast a quench leaves more disorder than a real glass has, and the composition may really crystallise or unmix. VASP then calculated the cells in r²SCAN+rVV10 at one k-point, without spin. A learned potential proposes how the ions follow a strain or a field, and directions in which it slides are pinned. That can leave one cell's modulus a fifth too high. The moduli are Voigt's averages, an upper bound. Neighbours are counted within 1.32 times the cation's usual distance to its three nearest anions, and their means are over the cations. The mean bond length averages each kind of bond's median. The formation energy is from the elements' crystals and molecules, with no correction. The electrons' responses are plain r²SCAN's. The spectrum is of independent electrons on a finer mesh, with the empty bands raised by HSE06's shift. Tauc's line is fitted where α is 30,000 to 200,000 per cm, and no gap is given where it ends well below the cells' lowest transitions. The index is at 633 nm, from ε∞ in a finite field, with that spectrum's dispersion.", "check_against_measurements": {"summary": "Against measurements on dense films and bulk glasses of oxides and oxynitrides, this method's mean error, and its root-mean-square error in a change, were: density 1% low and 5% (45 cases); Young's modulus 18% low and 21% (29 cases); index 1% high and 3% (34 cases); dielectric constant κ 3% low and 37% (76 cases); Tauc gap 13% low and 23% (31 cases, and 1 with no value). Over amorphous materials of all sorts, they were 1% high and 2% for 50 bond lengths, and 1% high and 13% for 53 coordination numbers. No formation energy or thermal conductivity was compared.", "properties": {"density": {"bar": "met", "least_change_taken_as_resolved": "12%"}, "Young's modulus": {"bar": "missed, with an error in a change of 21% (23% among films), against a bar of 11% and 64% for predicting no change", "least_change_taken_as_resolved": "26%"}, "refractive index": {"bar": "missed, with an error in a change of 4.1% among films, against a bar of 3.5% and 19% for predicting no change", "least_change_taken_as_resolved": "7%"}, "dielectric constant κ": {"bar": "missed, with an error in a change of 37% (45% among films), against a bar of 15% and 90% for predicting no change", "least_change_taken_as_resolved": "57%"}, "Tauc gap": {"bar": "missed, with an error in a change of 23%, against a bar of 9% and 39% for predicting no change", "least_change_taken_as_resolved": "26%"}, "mean bond length": {"bar": "missed, with an error in a change of 2.7% among films, against a bar of 2% and 22% for predicting no change", "least_change_taken_as_resolved": "4%"}, "mean coordination number": {"bar": "missed, with an error in a change of 13% (15% among films), against a bar of 10% and 69% for predicting no change", "least_change_taken_as_resolved": "17%"}}}, "atoms_in_the_cell": {"Al": 12, "Hf": 9, "N": 6, "O": 57, "Si": 9, "Zr": 6}, "density_g_per_cm3": 5.127, "youngs_modulus_gpa": 140.85, "mean_coordination": 5.056, "mean_bond_length_angstrom": 1.938, "formation_energy_ev_per_atom": -3.136, "bulk_modulus_gpa": 109.249, "shear_modulus_gpa": 54.8, "failures": [], "structure_from_the_learned_potential": {"cubic_cell_side_angstrom": 10.661, "positions_angstrom": {"Al": [[2.494, 2.706, 10.351], [8.527, 2.538, 0.244], [6.208, 10.188, 6.046], [7.71, 10.497, 1.261], [4.69, 5.86, 4.37], [8.801, 9.831, 4.204], [4.729, 9.249, 1.027], [3.274, 8.949, 5.824], [7.533, 1.861, 4.444], [6.981, 2.823, 6.7], [0.191, 3.557, 2.511], [2.973, 7.991, 3.258]], "Hf": [[10.565, 5.139, 10.428], [6.363, 8.255, 3.671], [10.52, 2.323, 5.47], [1.357, 0.014, 8.622], [1.979, 0.104, 3.08], [1.507, 8.43, 0.613], [4.11, 9.416, 8.341], [3.111, 2.728, 4.548], [5.501, 6.709, 10.626]], "N": [[4.417, 5.726, 8.879], [9.08, 0.995, 1.016], [3.157, 9.222, 1.883], [1.154, 1.452, 10.23], [10.56, 7.185, 10.488], [3.716, 1.242, 3.274]], "O": [[4.427, 7.879, 4.548], [3.831, 7.736, 7.171], [1.793, 6.162, 8.175], [6.252, 9.668, 7.881], [2.206, 9.59, 7.174], [4.961, 8.596, 10.043], [1.472, 1.391, 4.726], [6.287, 6.858, 7.268], [3.633, 2.466, 6.461], [0.851, 4.993, 1.641], [6.635, 1.211, 5.816], [7.338, 4.456, 2.449], [1.225, 7.585, 2.632], [4.487, 10.099, 6.352], [8.513, 0.045, 8.033], [8.255, 8.195, 9.046], [1.844, 3.833, 3.49], [2.839, 6.647, 0.147], [5.749, 7.878, 1.705], [0.763, 3.844, 6.257], [8.931, 5.603, 6.082], [0.837, 6.768, 5.109], [0.678, 10.147, 1.46], [9.015, 0.912, 4.418], [3.826, 3.056, 9.153], [4.952, 5.016, 0.838], [7.213, 10.099, 10.331], [5.66, 0.022, 1.523], [3.408, 3.044, 1.15], [10.558, 9.539, 9.358], [7.01, 5.756, 9.83], [7.875, 9.46, 2.691], [4.346, 5.426, 6.035], [5.787, 2.234, 7.991], [8.754, 2.384, 6.729], [3.535, 6.309, 3.048], [6.458, 6.301, 4.181], [0.105, 1.185, 7.399], [6.448, 1.743, 3.045], [1.892, 4.434, 10.008], [9.755, 3.553, 3.927], [6.741, 2.911, 0.205], [4.518, 4.099, 3.618], [0.713, 1.838, 2.203], [2.317, 9.271, 4.395], [9.586, 3.773, 0.933], [3.527, 0.715, 8.562], [9.439, 6.588, 3.428], [7.205, 3.5, 5.041], [5.596, 10.124, 4.07], [7.5, 9.117, 5.26], [9.722, 5.043, 8.641], [10.284, 8.996, 4.168], [8.949, 2.374, 9.246], [10.018, 7.401, 7.671], [2.504, 9.301, 9.749], [6.996, 4.302, 7.73]], "Si": [[4.743, 6.375, 7.272], [2.755, 5.763, 9.385], [0.084, 7.478, 3.834], [4.159, 2.046, 7.895], [9.258, 1.48, 7.996], [9.959, 8.048, 9.165], [5.224, 0.6, 3.014], [0.126, 0.971, 0.902], [7.552, 9.693, 8.85]], "Zr": [[8.261, 5.129, 4.162], [5.842, 3.962, 9.341], [8.074, 6.134, 7.855], [5.781, 3.536, 2.022], [2.814, 4.842, 1.883], [0.365, 5.757, 6.77]]}}, "structure_relaxed_by_dft": {"cubic_cell_side_angstrom": 10.647, "positions_angstrom": {"Al": [[2.497, 2.698, 10.346], [8.501, 2.524, 0.255], [6.197, 10.175, 6.032], [7.682, 10.491, 1.272], [4.679, 5.857, 4.359], [8.794, 9.816, 4.203], [4.737, 9.248, 1.012], [3.262, 8.934, 5.812], [7.536, 1.87, 4.44], [6.968, 2.816, 6.7], [0.177, 3.567, 2.5], [2.976, 7.99, 3.247]], "Hf": [[10.548, 5.11, 10.405], [6.354, 8.243, 3.669], [10.502, 2.308, 5.461], [1.363, 0.012, 8.602], [1.974, 0.12, 3.072], [1.502, 8.423, 0.603], [4.11, 9.393, 8.324], [3.09, 2.756, 4.559], [5.489, 6.703, 10.629]], "N": [[4.416, 5.709, 8.858], [9.067, 0.989, 1.034], [3.165, 9.225, 1.876], [1.153, 1.451, 10.221], [10.544, 7.164, 10.47], [3.713, 1.273, 3.276]], "O": [[4.411, 7.862, 4.557], [3.817, 7.72, 7.165], [1.785, 6.151, 8.165], [6.238, 9.657, 7.87], [2.196, 9.58, 7.15], [4.965, 8.583, 10.02], [1.475, 1.392, 4.714], [6.278, 6.843, 7.227], [3.636, 2.473, 6.463], [0.84, 5.001, 1.625], [6.637, 1.206, 5.808], [7.31, 4.434, 2.452], [1.236, 7.574, 2.618], [4.479, 10.082, 6.343], [8.507, 0.046, 8.021], [8.235, 8.188, 9.039], [1.826, 3.847, 3.473], [2.86, 6.642, 0.144], [5.749, 7.876, 1.705], [0.794, 3.832, 6.224], [8.923, 5.601, 6.069], [0.849, 6.752, 5.093], [0.684, 10.13, 1.458], [9.016, 0.911, 4.425], [3.83, 3.043, 9.152], [4.948, 4.994, 0.827], [7.194, 10.106, 10.321], [5.655, 0.034, 1.524], [3.415, 3.038, 1.157], [10.553, 9.528, 9.358], [6.999, 5.753, 9.819], [7.863, 9.447, 2.694], [4.321, 5.406, 6.017], [5.792, 2.213, 7.994], [8.746, 2.391, 6.72], [3.551, 6.312, 3.015], [6.442, 6.29, 4.172], [0.111, 1.188, 7.39], [6.445, 1.733, 3.055], [1.906, 4.43, 10.004], [9.73, 3.539, 3.923], [6.722, 2.889, 0.217], [4.494, 4.098, 3.62], [0.717, 1.848, 2.197], [2.315, 9.266, 4.38], [9.567, 3.754, 0.938], [3.519, 0.705, 8.552], [9.428, 6.578, 3.407], [7.185, 3.502, 5.045], [5.569, 10.097, 4.067], [7.491, 9.105, 5.256], [9.723, 5.03, 8.606], [10.277, 8.981, 4.162], [8.932, 2.378, 9.24], [9.997, 7.398, 7.658], [2.506, 9.281, 9.728], [6.983, 4.292, 7.727]], "Si": [[4.732, 6.356, 7.254], [2.76, 5.757, 9.367], [0.093, 7.464, 3.82], [4.164, 2.036, 7.89], [9.247, 1.485, 7.987], [9.939, 8.041, 9.154], [5.208, 0.601, 3.021], [0.122, 0.972, 0.904], [7.535, 9.689, 8.843]], "Zr": [[8.242, 5.119, 4.153], [5.835, 3.954, 9.343], [8.057, 6.129, 7.846], [5.742, 3.503, 2.028], [2.805, 4.842, 1.876], [0.36, 5.739, 6.757]]}}, "run_times": ["melt and quench on the learned potential PET-MAD-S 1.6, 6 runs (96 to 104 atoms): 6,034 to 7,169 s each on 4 vCPUs (AMD EPYC).", "r²SCAN+rVV10 relaxation in VASP, 6 runs (96 to 104 atoms): 199 to 692 s each on 16 vCPUs (AMD EPYC, Intel Xeon).", "r²SCAN response to a field in VASP, 4 runs (96 to 99 atoms): 720 to 1,492 s each on 16 vCPUs (AMD EPYC, Intel Xeon).", "r²SCAN+rVV10 force constants in VASP, 4 runs (96 to 99 atoms): 393 to 533 s each on 16 vCPUs (AMD EPYC, Intel Xeon).", "r²SCAN+rVV10 elastic constants in VASP, 6 runs (96 to 104 atoms): 656 to 1,189 s each on 16 vCPUs (AMD EPYC, Intel Xeon).", "HSE06 levels in VASP, 4 runs (96 to 99 atoms): 104 to 183 s each on 16 vCPUs (AMD EPYC, Intel Xeon).", "r²SCAN optical spectrum in VASP, 4 runs (96 to 99 atoms): 379 to 700 s each on 16 vCPUs (AMD EPYC, Intel Xeon)."]}